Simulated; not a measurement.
{"formula": "Cs2HgWCl6", "space_group": "R-3m", "property": "band gap", "method": {"name": "HSE06, without phonons or spin–orbit coupling", "program": "dft", "known_error": "In our one test on a magnet of a 4d or 5d metal HSE06's gap was about 2 eV wider than the measured one, and in 44 magnetic insulators of 3d metals it missed by 0.7 eV on average."}, "notes": ["Whether the gap is direct is judged in the zone of the magnetic cell, which is twice as large as the crystal's primitive cell and folds its bands.", "Spin–orbit coupling, which is left out, may change this gap.", "An atomic sphere holds only a third to three quarters of a 4d or 5d ion's spin.", "The remaining notes are on the crystal's structure and ground state.", "The magnetic orders were compared without spin–orbit coupling, which is strong on W, and can change which is lowest.", "r²SCAN+U+rVV10 can choose the wrong magnetic order, or give one to a crystal that really has none.", "With a U, an order of the d orbitals can distort a crystal far more than it really does."], "caution": "The crystal's structure or ground state is in some doubt; see the notes after the results.", "values": {"band_gap_eV": 1.52, "gap_type": "indirect", "least_direct_gap_eV": 1.56, "band_gap_with_spin_orbit_eV": null, "sizes_of_the_largest_moments_within_atomic_spheres_μB": {"W": 1.23}}, "structure": {"cell": {"a": 7.181, "c": 24.201}, "sites": [["Cs", "6c", 0, 0, 0.2292], ["Hg", "3a", 0, 0, 0], ["W", "3b", 0, 0, 0.5], ["Cl", "18h", 0.1577, 0.8423, 0.5572]], "relaxed_in": "r²SCAN+U+rVV10 (U = 3 eV on W)", "starting_structure": "a calculated one from the Alexandria database"}, "ground_state": {"method": "r²SCAN+U+rVV10", "program": "dft", "energy_above_hull_meV_per_atom": 110, "band_gap_eV": 1.59, "band_gap_with_spin_orbit_eV": 1.62, "magnetic_order": "antiferromagnetic"}, "notes_on_the_results": {"notes": ["HSE06 with spin–orbit coupling isn't set up here for magnets. The change that the coupling makes in r²SCAN+U+rVV10 would leave a gap of 1.55 eV, but what it does to this partly filled shell there needn't hold in HSE06.", "The remaining notes are on the crystal's structure and ground state.", "The crystal's relaxation began in space group Fm-3m with 10 atoms in the primitive cell, and didn't keep that symmetry.", "The spins lie 7.2 Å or more apart and hardly couple, so they would be paramagnetic at all but the lowest temperatures.", "The gap in r²SCAN+U+rVV10 may be too narrow, but a U on Mo or W can also open a gap in a crystal that is really a metal."]}, "run_times": {"this_property": ["HSE06 single point with band energies, 2 runs (20 atoms, 15 k-points, bands at 5 k-points, spin-polarised): 56 s to 7.6 min each on 32 vCPUs (Intel Xeon).", "PBEsol+U single point, 2 runs (20 atoms, 4 k-points, spin-polarised): 9 to 13 s each on 4 vCPUs (Intel Xeon).", "PBEsol+U search for the lowest filling of the orbitals (20 atoms, 4 k-points, spin-polarised, light settings): 99 s on 4 vCPUs (Intel Xeon).", "Together these used 4.7 vCPU-hours."]}}